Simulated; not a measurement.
{"formula": "CsDyMnCl6", "space_group": "P312", "property": "relaxed structure and formation energy", "method": {"name": "r²SCAN+U+rVV10 (U = 1.7 eV on Mn)", "program": "our DFT code", "known_error": "On oxides and halides with a U in our tests, it missed measured formation enthalpies by 0.03 eV per atom and volumes by 2% on average. Its competing phases and elements may have used any of our builds. Put on one zero, their energies agreed within 0.13 meV per atom in nine of ten, but about one magnetic run in fifty ended in another state."}, "notes": ["A learned potential took the relaxation's first steps, and DFT finished it. No distortion of lower symmetry was looked for, except any that an order of spins or orbitals brings, so the crystal may be unstable against one.", "The hull is built from a list of measured and predicted phases of these elements, in the same method. Most of those were relaxed by a learned potential and then loosely by DFT, which in a few left the potential's cell as it was.", "The energies of the metals with a U, and of O₂, F₂ and Cl₂, each have a shift that is fitted to measured formation enthalpies.", "The formation energy is relative to bcc Cs, hcp Dy (taken without spin, though weak 5d moments would lower that metal by about 20 meV per atom in r²SCAN with 4f frozen), Mn's fitted energy and Cl₂'s fitted energy.", "Our list of phases has no other structure of this formula, so none was compared.", "Dy is calculated as trivalent, with its 4f electrons held in the core, so their moment and levels are left out. Its PAW file is pslibrary's, regenerated with an added f projector that was set by agreement with VASP.", "Holding 4f in the core leaves false steps in formation energy from one lanthanide to the next. The energy above the hull mostly cancels these steps. A frozen 4f shell overstates the lanthanides' contraction. In our r²SCAN tests against measured cells, insulators' volumes were typically 2% too large with Pr or Nd and 1 to 2% too small with Dy to Tm, against 0.5% too large with Y, La or Lu.", "In our tests on five chlorides and bromides, the gap in r²SCAN with a U was up to 1.5 eV too narrow.", "r²SCAN+U+rVV10 can choose the wrong magnetic order, or give one to a crystal that really has none."], "caution": "Some of these results are doubtful; see the notes after them.", "structure": {"cell": {"a": 6.726, "c": 7.639}, "sites": [["Cs", "1a", 0, 0, 0], ["Dy", "1d", "1/3", "2/3", 0.5], ["Mn", "1f", "2/3", "1/3", 0.5], ["Cl", "6l", 0.3791, 0.0099, 0.3047]], "relaxed_in": "r²SCAN+U+rVV10 (U = 1.7 eV on Mn)", "before_relaxation": {"source": "a calculated one from the Alexandria database", "space_group": "P312", "cell": {"a": 6.833, "c": 7.788}, "sites": [["Cs", "1a", 0, 0, 0], ["Dy", "1d", "1/3", "2/3", 0.5], ["Mn", "1f", "2/3", "1/3", 0.5], ["Cl", "6l", 0.3854, 0.0105, 0.3079]]}}, "values": {"formation_energy_eV_per_atom": -2.235, "energy_above_hull_meV_per_atom": 45, "band_gap_eV": 4.63, "gap_is_direct": false, "least_direct_gap_eV": 4.7, "density_g_per_cm3": 3.12, "volume_Å3_per_atom": 33.25, "magnetic_order_without_4f_moments": "ferromagnetic", "kind_of_order_is_decided_in_this_method": false, "net_moment_without_4f_moments_μB_per_formula_unit": 5.0, "dimensions_of_bonding": 3, "is_polar": false, "nearest_neighbours_Å": {"Mn–Cl": 2.55, "Dy–Cl": 2.63, "Cs–Cl": 3.43}, "neighbours": {"Cs": "6 Cl at 3.43 Å [CsCl₆ octahedron, angles 79 to 102°]", "Dy": "6 Cl at 2.63 Å [DyCl₆ octahedron, angles 81 to 98°]", "Mn": "6 Cl at 2.55 Å [MnCl₆ octahedron, angles 85 to 98°]", "Cl": "1 Mn at 2.55 Å, 1 Dy at 2.63 Å and 1 Cs at 3.43 Å"}, "shortest_distances_of_other_pairs_Å": {"Dy–Mn": 3.88}, "lowest_mixture_of_other_formulas": [{"formula": "CsDy2Cl7", "space_group": "Pnma", "share_of_atoms": 0.556, "formation_energy_eV_per_atom": -2.622, "structure_is_from": "the Materials Project"}, {"formula": "CsMn4Cl9", "space_group": "I4_1/a", "share_of_atoms": 0.259, "formation_energy_eV_per_atom": -1.759, "structure_is_from": "the Materials Project"}, {"formula": "CsMnCl3", "space_group": "R-3m", "share_of_atoms": 0.185, "formation_energy_eV_per_atom": -1.982, "structure_is_from": "the Materials Project"}], "energy_above_that_mixture_meV_per_atom": 45}, "notes_on_the_results": {"notes": ["Another state ties with parallel spins, which are shown by convention.", "Through its 6 Cl, Dy shares edges with 3 Mn. Through its 6 Cl, Mn shares edges with 3 Dy. That count leaves out Cs.", "The magnetic order is undecided, since the lowest states are too close to rank with confidence.", "The gap depends on the order: in r²SCAN+U+rVV10 and on the same k-points, another state, with opposed spins and no net moment, has a gap that is 0.07 eV wider.", "Occupations of the d shells' natural orbitals, out of 1 for each spin, with U = 1.7 eV on Mn: Mn, majority 1.00 × 5 and minority 0.09 × 2, 0.02 × 3.", "The band gap runs from the top of the valence bands at a point near k = (0, 0, 0.11) in the majority spin to the bottom of the conduction bands at a point near k = (0.33, 0.33, 0.33) in the other. The least direct gap within one spin lies at a point near k = (0, 0, 0.03). Here k is in the reciprocal axes of the conventional cell."]}, "run_times": {"relaxation_and_ground_state": ["The learned potential PET-OMat, first guess at the structure, which DFT may not use (9 atoms): 15 s on 4 vCPUs (Intel Xeon).", "Our DFT code, r²SCAN+U+rVV10 single point, 7 runs (spin-polarised): from 12 s (9 atoms, 3×3×3 k-mesh, light settings) to 49 s (9 atoms, 150 k-points) on 4 vCPUs (Intel Xeon), summing to 2.8 min.", "Our DFT code, r²SCAN+U+rVV10 single point, 2 runs (spin-polarised): 16 s (9 atoms, 192 k-points) and 58 s (18 atoms, 96 k-points) on 16 vCPUs (Intel Xeon).", "Our DFT code, r²SCAN+U+rVV10 relaxation (9 atoms, 48 k-points, spin-polarised, 5 steps): 14 s on 16 vCPUs (Intel Xeon).", "Our DFT code, r²SCAN+U+rVV10 single point with band energies, 3 runs (9 atoms, 192 k-points, spin-polarised): from 8 s (bands at 29 k-points) to 25 s (bands at 34 k-points) on 16 vCPUs, summing to 51 s.", "Together these used 49 vCPU-minutes."]}}